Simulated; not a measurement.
{"fragment": "MoO2(C2H4)I", "formula": "MoC2H4O2I", "face": "Mo(110)", "about": "Part of a network of reactions for the thermal atomic layer deposition of Mo on itself. The slab was cut from the crystal at rev-vdW-DF2's lattice (a = 3.149 Å), and is 6.7 Å thick, with its lowest 50% of atoms held. In rev-vdW-DF2's tests of this slab with Cl, CO and an adatom, a finer k-mesh than the energies' moved an energy of adsorption by up to 0.03 eV (1.5%), a wider cell (where the site was the same) by 0.02 eV (0.8%), and more held layers by 0.02 eV (0.9%), where the percentages are of those energies' mean size. ", "method": "Plane-wave PAW DFT. rev-vdW-DF2 made the structures and vibrations, from starts that learned potentials proposed, and r²SCAN+rVV10, optB88-vdW and RPBE are single points on those structures. optB88-vdW is close kin to rev-vdW-DF2, so their agreement shows little, and RPBE has no dispersion, so it binds large fragments too weakly. A star marks what is adsorbed. Each fragment is alone in its cell on a clean face, where a film that grows is crowded and rough. Energies are electronic, with no zero-point energy unless they say so. The slab is Mo64, with its lowest 32 atoms held, in a cell of 1.12 nm² by 22.5 Å, with a dipole correction. Its k-mesh is 2×2 shifted for structures and 3×3 for energies, which are extrapolated from a Gaussian smearing of 0.2 eV. Each energy had a search for lower electronic states. rev-vdW-DF2's also tested for a magnet, and the other methods have spin only where it found one. Free molecules and solids were relaxed in rev-vdW-DF2 too, in cells and meshes of their own, and each method has one cutoff for them and the slab. Atoms count as bonded within 1.22 times the sum of their covalent radii plus 0.1 Å, and hollows of different stacking aren't told apart. Wavenumbers are with the slab held still, so by the reduced mass the stretch of a bond to one of its atoms is too low, by up to about half where that atom is much the lighter.", "search": "The learned potential PET-MAD relaxed 112 starts, which were made by docking it at random sites. It then tried 96 changes to the lowest. Another learned potential relaxed 144 more starts. DFT relaxed 5 of the proposed structures.", "known_errors": ["Against 9 binding energies of H, O and small molecules on Ru, Rh and Ir, derived from measurements, the mean absolute error was 0.33 eV (29% of the mean size) in rev-vdW-DF2, 0.49 (43%) in r²SCAN+rVV10, 0.33 (29%) in optB88-vdW and 0.29 (25%) in RPBE. In rev-vdW-DF2, all of them were too strong. RPBE's error is mostly that of NH₃ and two alkanes, which it binds too weakly or not at all. In rev-vdW-DF2, 7 differences between them of over 0.2 eV (0.61 on average) were 25% off, and 100% had the right sign. So rev-vdW-DF2 missed our pass mark (0.2 eV and 25%, with differences under 50% off and 85% right in sign). Trends between faces are barely tested. No measured case had a halogen, a precursor or a large ligand, or was on Mo or a compound.", "In all 26 whole reactions that were checked against tabulated enthalpies (of metal halides, carbonyls and RuO₄), all four methods put the way from the gaseous precursor to the film too far uphill, by a mean 1.6 to 1.9 eV a molecule (47% to 57% of the mean size). Their spread doesn't show this error, and how it's shared among the steps is unknown.", "A random 75 early fragments were searched again, about three times as hard and from another seed. In rev-vdW-DF2 that found a state over 0.1 eV lower (3% of a mean formation energy) in 6 of them, by at most 0.8 eV. The larger ones among them had had about 50 to 65 starts on PET-MAD, where later ones have 112."], "first_starts_that_became_something_else_on_PET-MAD": {"MoO2(C2H4)* + I*": 53, "MoO(C2H4)* + I* + O*": 6, "MoO(C2H4)I* + O*": 5, "MoHO2(CH2CH)* + I*": 1, "others": 1}, "formation_energy_eV": {"reaction": "Mo(solid) + 2 CH4(g) + HI(g) + 2 H2O(g) → MoO2(C2H4)I* + 4.5 H2(g)", "rev-vdW-DF2": -3.59, "r²SCAN+rVV10": -3.89, "optB88-vdW": -3.69, "RPBE": -1.16, "range": "2.73 eV, 89% of their mean size (0.30 eV without RPBE)", "signs": "agree"}, "in_rev-vdW-DF2": {"bonded": "Mo to 4 Mo; C to 1 Mo; C to 3 Mo; H to 1 Mo; I to 3 Mo; O to 3 Mo (×2)", "bonds_to_the_slab_Å": {"Mo1–Mo(s)": [2.51, 2.58, 2.71, 2.9], "C2–Mo(s)": [2.21], "C5–Mo(s)": [2.34, 2.35, 2.38], "H7–Mo(s)": [2.03], "I8–Mo(s)": [2.92, 2.94, 3.24], "O9–Mo(s)": [2.09, 2.1, 2.17], "O10–Mo(s)": [2.11, 2.15, 2.17]}, "own_bonds_Å": {"Mo1–C2": 2.38, "Mo1–H3": 2.1, "C2–C5": 1.48, "C5–H7": 1.15, "Mo1–I8": 2.85, "Mo1–O9": 2.15, "Mo1–O10": 2.13}, "bader_charge_e": -2.61, "bader_charges_e": {"Mo1": 0.76, "C2": -0.33, "C5": -0.43, "I8": -0.4, "O9": -1.1, "O10": -1.11}, "work_function_eV": {"clean": 4.84, "with_it": 4.05}, "d_band_centre_of_the_bonded_atoms_when_clean_eV": -0.21, "largest_move_of_a_slab_atom_Å": 0.35, "wavenumbers_cm-1": "42 75 97 149 172 215 231 284 319 332 336 341 373 418 434 451 466 600 673 931 982 1073 1118 1159 1301 1316 2374 2557 2597 2996", "poses_and_their_eV_above_it_on_the_structures_mesh": [["Mo to 4 Mo; C to 1 Mo; C to 3 Mo; H to 1 Mo; I to 3 Mo; O to 3 Mo (×2)", 0.0], ["Mo to 4 Mo; C to 3 Mo; C to 2 Mo; H to 1 Mo; I to 3 Mo; O to 3 Mo (×2)", 0.13], ["Mo to 4 Mo; C to 1 Mo; C to 2 Mo; H to 1 Mo; I to 3 Mo; O to 3 Mo (×2)", 0.14], ["Mo to 4 Mo; C to 1 Mo; C to 3 Mo; H to 1 Mo (×2); I to 3 Mo; O to 1 Mo (×2)", 0.3], ["Mo to 3 Mo; C to 2 Mo; C to 3 Mo; H to 1 Mo; I to 3 Mo; O to 3 Mo; O to 2 Mo", 0.48]], "structure_Å": "Mo1 0.00 0.00 1.92; C2 -2.26 0.52 2.45; H3 -1.78 -0.35 2.99; H4 -2.32 1.41 3.10; C5 -3.52 0.11 1.79; H6 -4.41 0.71 2.15; H7 -3.78 -0.99 2.03; I8 0.70 -2.70 2.54; O9 -0.28 2.07 1.41; O10 2.05 0.28 1.42; Mo(s) -0.98 -1.48 0.05; Mo(s) -1.91 1.10 0.35; Mo(s) 1.79 -1.42 0.13; Mo(s) 0.90 1.21 -0.09; Mo(s) -3.66 -1.45 0.05; Mo(s) -4.70 1.15 0.04; Mo(s) -0.06 -3.99 0.04; Mo(s) -0.13 3.69 0.08; Mo(s) 3.57 1.08 0.09"}, "run_times": ["a search for a fragment's poses with the learned potential PET-MAD (74 atoms): 752 s on 16 vCPUs (AMD EPYC).", "relaxations with a learned potential, and not DFT (74 atoms): 14 s on one shared H100.", "rev-vdW-DF2 relaxation of a slab, 6 runs (64 to 74 atoms): 29 to 371 s each on 16 vCPUs (AMD EPYC, Intel Xeon).", "rev-vdW-DF2 single point on a slab, with a search for lower electronic states, 3 runs (64 to 74 atoms): 19 to 317 s each on 16 vCPUs (AMD EPYC).", "r²SCAN+rVV10 single point on a slab, with a search for lower electronic states, 2 runs (64 to 74 atoms): 123 to 151 s each on 16 vCPUs (AMD EPYC).", "optB88-vdW single point on a slab, with a search for lower electronic states, 2 runs (64 to 74 atoms): 37 to 159 s each on 16 vCPUs (AMD EPYC, Intel Xeon).", "RPBE single point on a slab, with a search for lower electronic states, 2 runs (64 to 74 atoms): 32 to 60 s each on 16 vCPUs (AMD EPYC, Intel Xeon).", "rev-vdW-DF2 force constants of an adsorbate by finite differences in the DFT code, 2 runs (74 atoms): 463 to 537 s each on 16 vCPUs (AMD EPYC)."]}